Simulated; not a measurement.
{"series": "Guests put into the same voids of amorphous Ta₄N₅, in which only the guest changes", "guest": "Ge", "host": "amorphous Ta₄N₅", "what": "One extra Ge atom, put in turn into each cell's roomiest void and the roomiest that lies 4.5 Å or more from that, and the lowest way that was found out of the place in which it comes to rest. That can be the site of a host atom, which it has pushed away. These are single hops, often uphill or with neighbours moving too, and not a path across the film.", "method": "Plane-wave PAW DFT in our DFT code, in neutral cells at the host's own lattice, with a Gaussian smearing of 0.1 eV and no vibrational terms. r²SCAN relaxed the atoms to about 0.025 eV/Å, and ran climbing-image elastic bands to 0.06, at the one k-point (¼, ¼, ¼) and without the program's default test that a top has only one unstable direction. Its energies are single points with a search for lower electronic states, on a shifted 2×2×2 mesh, with a smooth cutoff centred on 510 eV, and are extrapolated to no smearing. PBEsol and RPBE have the same structures, scaled to the host's volume in that functional, with no relaxation or search of their own, so a very low barrier can come out negative. They start from r²SCAN's state, or for a foreign guest from V to Ni afresh, with a moment on it.", "search": "The learned potential PET-MAD-S 1.6 let the guest fall, up to six times, to any lower state that it found within 2 Å or behind a barrier under 0.3 eV. It then pulled it in up to 16 directions until it rested in a well 2 Å or more away, and relaxed up to six of those paths. r²SCAN ran up to four of the lowest. From r²SCAN's start, another learned potential then made bands to up to 32 points around the guest, and r²SCAN ran up to three of the lowest. Where r²SCAN met a lower start, both searches proposed again from there, for up to six rounds in all. r²SCAN's lowest band from the last start that moves the guest 1.8 Å or more is given, with any that ends in a well preferred.", "definitions": "The solution energy is the cell's with the guest, less the host's and that of an atom of the guest's element. Where the host relaxed to a lower state once the guest was taken out, that state is the reference (host_settled_by_eV). The barrier is the path's top over its start, and the top over the element is the sum of those two. Any settling of the glass along the path counts in its top and end. Where the guest's resting place includes the chief moves of a still lower state, which the same cell reached once a guest was taken out in another run, that one is the reference (host_settled_in_another_run_by_eV). An element's reference is its crystal, relaxed in each functional: diamond-type Ge. A rate is (kT/h) exp(−barrier/kT), with that prefactor assumed, for a guest that is already at the start. It ignores the hop back, and so is no rate of diffusion. Neighbours lie within 0.45 Å of the sum of the two covalent radii. Charges and volumes are Bader's, and are null where the program warned of unstable basins at or beside the guest, and for Be, whose charges proved erratic. Moments are Hirshfeld's, and in a host that is otherwise no magnet a small one on the cell alone may be an artefact. atoms_near lists those within 3.6 Å of the guest, by their x, y and z from it in Å. band is at the one k-point, and gives each image's distance of the guest from its start in Å, and its energy in eV. Of the other bands, an unfinished one was usually stopped as too high, so its top is no saddle, and one to no well ends under 0.05 eV below its top. band's_warnings are the program's own codes. estimated_change_at_a_relaxed_volume_eV comes from the pressures and the bulk modulus, and isn't included in any value.", "lab_check": "This missed its check. It rests on three loose measurements of Cu's activation energy, with a mark of 25% on average. The last probably includes the energy of solution, and our mean top over the element is 58% under it. We found no value that we could use for amorphous Ta–N, Ta–Si–N, Ti–Si–N, W–N or a carbide. In 32 scored cases in metallic glasses the same barrier was on average 53% off, and too low in all. So these single hops' barriers and rates shouldn't be taken for those of long-range diffusion. No solution energy was checked.", "known_errors": "Sites differ, so in nitrides and carbides a case's mean solution energy has a standard error of about 0.24 eV (34% of its typical size), and its mean barrier one of 0.23 eV (18%). In other hosts those are 0.16 eV (26%) and 0.18 eV (16%). A missed path leaves a barrier too high, and a missed site leaves a solution energy too high and usually its barrier too low. A settling of the glass that no run exposed counts as binding, and leaves a solution energy too low. The later rounds of the search lowered the first round's top by over 0.1 eV in 161 of 791 voids. In 5% of hops the motion across the top is chiefly the host's, so the barrier of the guest's own step may differ. In 15 cases, a search twice as hard from another seed moved 90 solution energies by a mean of 0.24 eV (31% of their mean size): 22 down and 14 up by over 0.1 eV, and at worst by 2.0. It moved 88 barriers by a mean of 0.29 eV (22% of their mean size): 22 down and 24 up by over 0.1 eV, and at worst by 2.5. It moved those 15 cases' mean barriers by a mean of 0.16 eV (12% of their mean size). Going from the one k-point to the mesh moved 1309 barriers of voids and vacancies by a mean of 0.05 eV (5% of their mean size), and a 3×3×3 mesh then moved 16 voids' barriers by a mean of 0.02 eV (1% of their mean size). VASP's r²SCAN, on the same structures, differed from 23 barriers by a mean of 0.005 eV (0.5% of their mean size). The test of a top's order left 13 voids' barriers unchanged, 12 of them in metallic glasses. Three more, in trial cells of nitrides, gave no comparison, as the repeat found a lower start. No larger cell was tried.", "the_host": {"cells": "3 periodic cells with no surface, chosen from four or five for a low energy and no strong Bragg peak, though so small a cell can be partly ordered or demixed. Learned potentials quenched them from the melt (NEP89, under 1 GPa, at about 600 K/ps), with springs to keep hot anions from pairing. The learned PET-MAD-S 1.6 annealed each briefly and kept whichever of 330 or more local disturbances, swaps of unlike atoms among them, lowered it, and r²SCAN relaxed it to about zero stress. Such a glass can still settle further, and a deposited film can be more porous, less pure or crystalline.", "atoms_in_a_cell": {"N": 65, "Ta": 52}, "in_r²SCAN_without_spin": {"density_g_cm3": 12.26, "one_cell's_rough_bulk_modulus_GPa": 240, "states_at_the_Fermi_level_per_eV_and_atom": 0.22, "mean_Bader_charges_e": {"N": -1.66, "Ta": 2.08}}}, "over_the_voids": {"solution_energy_eV": {"count": 6, "mean": {"r²SCAN": 1.15, "PBEsol": 0.77, "RPBE": 1.23}, "r²SCAN's_range": [0.07, 1.74], "r²SCAN's_standard_error": 0.28, "methods'_agreement_beyond_0.05_eV": {"on_each_member's_sign": {"agree": 5, "disagree": 1}, "on_each_pair's_order": {"agree": 14, "disagree": 0, "too_close_to_tell": 1}}}, "barrier_eV": {"count": 6, "mean": {"PBEsol": 2.01, "RPBE": 2.06}, "r²SCAN's_range": [0.62], "r²SCAN's_standard_error": 0.51, "methods'_agreement_beyond_0.05_eV": {"on_each_member's_sign": {"agree": 6, "disagree": 0}, "on_each_pair's_order": {"agree": 15, "disagree": 0}}}, "top_over_the_element_eV": {"count": 6, "mean": {"PBEsol": 2.78, "RPBE": 3.29}, "r²SCAN's_range": [2.36], "r²SCAN's_standard_error": 0.38, "methods'_agreement_beyond_0.05_eV": {"on_each_member's_sign": {"agree": 6, "disagree": 0}, "on_each_pair's_order": {"agree": 11, "disagree": 2, "too_close_to_tell": 2}}}}, "voids": [{"cell": 1, "doubts": ["Some of these results are doubtful; see the notes after them."], "solution_energy_eV": {"r²SCAN": 1.74, "PBEsol": 1.37, "RPBE": 1.71}, "barrier_eV": {"PBEsol": 2.29, "RPBE": 2.26}, "top_over_the_element_eV": {"PBEsol": 3.65, "RPBE": 3.97}, "end_over_start_eV": {"PBEsol": 1.77, "RPBE": 1.7}, "log10_of_the_hop's_rate_per_s": {"100 °C": {"r²SCAN": -19.3, "PBEsol": -18.0, "RPBE": -17.6, "spread": 1.7}, "400 °C": {"r²SCAN": -4.7, "PBEsol": -4.0, "RPBE": -3.8, "spread": 0.9}}, "in_r²SCAN": {"start's_distance_from_the_void_Å": 1.3, "at_the_start": {"neighbours": {"N": {"count": 1, "shortest_Å": 2.1, "mean_Å": 2.1}, "Ta": {"count": 5, "shortest_Å": 2.54, "mean_Å": 2.72}}, "charge_e": -0.29, "volume_Å³": 18.5, "moment_μB": 0.0}, "host_atoms_displaced_over_1_Å_at_the_start": {"N": 2}, "rise_in_the_cell's_pressure_on_insertion_GPa": 2.38, "estimated_change_at_a_relaxed_volume_eV": {"solution_energy": -0.1, "barrier": -0.01}, "at_the_top": {"neighbours": {"N": {"count": 1, "shortest_Å": 2.03, "mean_Å": 2.03}, "Ta": {"count": 5, "shortest_Å": 2.53, "mean_Å": 2.71}}, "charge_e": -0.33, "volume_Å³": 18.8, "moment_μB": 0.0, "atoms_near": "N 0.31 -1.17 -1.62; Ta -1.48 -1.49 1.42; Ta 0.74 0.63 -2.44; N -1.69 0.34 2.06; Ta 0.52 -2.64 -0.34; Ta 2.61 0.75 0.80; N 2.56 0.06 -1.20; Ta -2.05 1.14 -1.59; N -0.29 2.32 -1.81; N 1.41 1.53 2.35; N -1.00 2.82 1.05; N 0.57 -2.71 1.80; N 2.10 2.70 -0.05; Ta -1.47 -1.74 -2.56; N -1.48 -3.20 0.24; N -1.23 0.21 -3.37"}, "moving_most_across_the_top": "Ta, 2.5 Å from the guest", "at_the_end": {"neighbours": {"N": {"count": 2, "shortest_Å": 1.89, "mean_Å": 1.95}, "Ta": {"count": 7, "shortest_Å": 2.52, "mean_Å": 2.88}}, "charge_e": 0.51, "volume_Å³": 13.6, "moment_μB": 0.0}, "jump_Å": 2.66, "neighbours_left_behind": 3, "other_atoms_that_moved_over_1_Å": ["Ta 1.7"], "band": [[0.0, 0.0], [0.1, 0.46], [0.1, 1.26], [0.2, 2.39], [0.3, 1.83], [0.4, 1.59], [0.6, 1.53], [1.6, 1.97], [2.2, 2.08], [2.5, 2.24], [2.7, 2.1]], "band's_warnings": ["neb_end_point"], "other_bands'_tops_eV": ["2.39 (unfinished)", "2.69 (unfinished)", "2.76 (unfinished)", "3.30 (unfinished)", "3.37 (unfinished)"], "moved_with_spin": false, "rise_in_the_cell's_pressure_from_start_to_top_GPa": 0.13}, "notes_on_the_results": {"doubts": ["The motion across the top is chiefly that of other atoms, so the barrier of the hopping atom's own step may differ."]}}, {"cell": 1, "solution_energy_eV": {"r²SCAN": 1.74, "PBEsol": 1.54, "RPBE": 1.74}, "barrier_eV": {"r²SCAN": 0.62, "RPBE": 0.53}, "top_over_the_element_eV": {"r²SCAN": 2.36, "PBEsol": 1.92}, "end_over_start_eV": {"r²SCAN": 0.49, "PBEsol": 0.52, "RPBE": 0.48}, "log10_of_the_hop's_rate_per_s": {"100 °C": {"r²SCAN": 4.5, "PBEsol": 7.8, "RPBE": 5.8, "spread": 3.3}, "400 °C": {"r²SCAN": 8.5, "PBEsol": 10.3, "RPBE": 9.2, "spread": 1.8}}, "in_r²SCAN": {"start's_distance_from_the_void_Å": 1.6, "at_the_start": {"neighbours": {"N": {"count": 2, "shortest_Å": 1.88, "mean_Å": 1.95}, "Ta": {"count": 6, "shortest_Å": 2.52, "mean_Å": 2.9}}, "charge_e": 0.33, "volume_Å³": 15.7, "moment_μB": 0.0}, "host_atoms_displaced_over_1_Å_at_the_start": {"N": 1}, "rise_in_the_cell's_pressure_on_insertion_GPa": 3.31, "estimated_change_at_a_relaxed_volume_eV": {"solution_energy": -0.2, "barrier": 0.06}, "at_the_top": {"neighbours": {"N": {"count": 1, "shortest_Å": 2.32, "mean_Å": 2.32}, "Ta": {"count": 5, "shortest_Å": 2.64, "mean_Å": 2.87}}, "charge_e": -0.06, "volume_Å³": 18.5, "moment_μB": 0.0, "atoms_near": "N 0.19 -2.19 -0.75; N -1.32 1.70 1.10; N 1.60 1.56 1.37; Ta -1.88 1.57 -0.97; Ta 0.30 -2.29 1.38; N 0.28 2.34 -1.43; N 2.60 -1.26 -0.03; Ta -1.76 -1.94 -1.25; Ta 2.81 0.74 0.01; N 0.68 -1.06 2.80; N -2.85 -0.20 -1.31; Ta 1.77 -1.80 -1.97; N 0.97 -0.49 -3.19; Ta 0.15 2.63 2.22; Ta 0.26 1.33 -3.21"}, "moving_most_across_the_top": "the guest", "at_the_end": {"neighbours": {"N": {"count": 1, "shortest_Å": 2.1, "mean_Å": 2.1}, "Ta": {"count": 6, "shortest_Å": 2.5, "mean_Å": 2.87}}, "charge_e": -0.08, "volume_Å³": 17.7, "moment_μB": 0.0}, "jump_Å": 2.47, "neighbours_left_behind": 6, "other_atoms_that_moved_over_1_Å": [], "band": [[0.0, 0.0], [0.0, -0.02], [0.7, 0.19], [1.1, 0.27], [1.7, 0.6], [2.0, 0.57], [2.5, 0.41]], "band's_warnings": ["neb_end_point"], "other_bands'_tops_eV": ["1.33 (unfinished)", "2.23 (unfinished)", "2.01 (unfinished)"], "moved_with_spin": false, "rise_in_the_cell's_pressure_from_start_to_top_GPa": -0.58}}, {"cell": 2, "solution_energy_eV": {"r²SCAN": 0.58, "PBEsol": 0.12, "RPBE": 0.7}, "barrier_eV": {"r²SCAN": 2.19, "PBEsol": 1.86, "RPBE": 1.98}, "top_over_the_element_eV": {"r²SCAN": 2.77, "PBEsol": 1.98, "RPBE": 2.68}, "end_over_start_eV": {"r²SCAN": 1.11, "PBEsol": 0.95, "RPBE": 1.08}, "log10_of_the_hop's_rate_per_s": {"100 °C": {"r²SCAN": -16.7, "PBEsol": -12.2, "RPBE": -13.9, "spread": 4.5}, "400 °C": {"r²SCAN": -3.3, "PBEsol": -0.8, "RPBE": -1.7, "spread": 2.5}}, "host_settled_in_another_run_by_eV": {"r²SCAN": 0.79}, "in_r²SCAN": {"start's_distance_from_the_void_Å": 1.3, "at_the_start": {"neighbours": {"Ta": {"count": 5, "shortest_Å": 2.52, "mean_Å": 2.69}}, "charge_e": -0.93, "volume_Å³": 21.9, "moment_μB": 0.0, "atoms_near": "Ta -0.45 0.47 2.43; Ta 1.22 -1.28 -1.89; Ta 1.21 1.79 -1.56; Ta -1.70 2.23 -0.23; Ta 1.19 -2.34 1.11; N 1.02 -0.91 2.62; N 0.28 2.95 -0.01; N -0.82 -2.98 0.85; N -2.96 0.68 -1.08; N -1.16 -1.35 -2.68; N 2.58 -1.87 -0.46; N 0.94 0.47 -3.05; N 2.71 1.77 -0.04; N -2.35 -0.18 2.36; Ta 1.49 2.68 1.47; Ta -1.18 -2.99 -1.21; N -0.79 2.66 -2.07"}, "host_atoms_displaced_over_1_Å_at_the_start": {"N": 1, "Ta": 1}, "rise_in_the_cell's_pressure_on_insertion_GPa": 1.6, "estimated_change_at_a_relaxed_volume_eV": {"solution_energy": -0.02, "barrier": 0.01}, "at_the_top": {"neighbours": {"N": {"count": 1, "shortest_Å": 2.0, "mean_Å": 2.0}, "Ta": {"count": 7, "shortest_Å": 2.51, "mean_Å": 2.88}}, "charge_e": -0.11, "volume_Å³": 16.1, "moment_μB": 0.0, "atoms_near": "N 0.53 1.92 0.17; N -1.98 1.48 0.31; Ta -0.66 -1.26 -2.07; N 2.21 -0.27 1.32; Ta -0.65 -2.24 1.14; Ta -0.83 1.90 -1.62; Ta 2.09 -0.13 -1.70; N -0.82 -0.73 2.60; N 1.25 -2.12 -1.57; Ta -2.17 0.68 2.19; Ta 2.49 1.65 1.39; N -1.19 0.51 -3.03; Ta 2.39 -2.19 0.64; Ta 1.25 -0.58 3.11; N 1.50 1.70 -2.59; Ta -0.86 3.33 0.99"}, "moving_most_across_the_top": "the guest", "at_the_end": {"neighbours": {"N": {"count": 1, "shortest_Å": 2.04, "mean_Å": 2.04}, "Ta": {"count": 6, "shortest_Å": 2.65, "mean_Å": 2.87}}, "charge_e": -0.13, "volume_Å³": 17.5, "moment_μB": 0.0, "cell's_moment_μB": 0.3}, "jump_Å": 2.98, "neighbours_left_behind": 2, "other_atoms_that_moved_over_1_Å": ["N 1.9", "Ta 1.9", "N 1.7"], "band": [[0.0, 0.0], [0.5, 0.47], [0.6, 0.24], [0.7, 0.62], [0.7, 1.1], [0.5, 1.41], [1.1, 2.06], [1.9, 2.25], [2.3, 2.05], [2.7, 1.64], [3.0, 1.04]], "other_bands'_tops_eV": ["2.48", "3.24 (unfinished)", "7.99 (unfinished)"], "proposed_paths_that_gave_no_band": 1, "moved_with_spin": false, "rise_in_the_cell's_pressure_from_start_to_top_GPa": -0.28}}, {"cell": 2, "solution_energy_eV": {"r²SCAN": 0.07, "PBEsol": -0.37, "RPBE": 0.33}, "barrier_eV": {"PBEsol": 4.06, "RPBE": 3.85}, "top_over_the_element_eV": {"PBEsol": 3.69, "RPBE": 4.18}, "end_over_start_eV": {"PBEsol": 3.61, "RPBE": 3.44}, "log10_of_the_hop's_rate_per_s": {"100 °C": {"r²SCAN": -45.6, "PBEsol": -41.9, "RPBE": -39.1, "spread": 6.5}, "400 °C": {"r²SCAN": -19.3, "PBEsol": -17.2, "RPBE": -15.7, "spread": 3.6}}, "in_r²SCAN": {"start's_distance_from_the_void_Å": 0.3, "at_the_start": {"neighbours": {"Ta": {"count": 7, "shortest_Å": 2.6, "mean_Å": 2.76}}, "charge_e": -0.81, "volume_Å³": 19.3, "moment_μB": 0.0, "atoms_near": "N -2.18 -0.42 -0.96; Ta 1.76 0.25 1.90; Ta 1.77 -1.91 -0.03; Ta -2.14 -1.05 1.14; N 1.90 1.90 0.49; Ta 0.52 2.56 -0.97; Ta -2.29 1.55 -0.41; N 0.98 -1.82 2.02; Ta -1.23 -2.24 -1.39; Ta 1.20 -0.60 -2.64; N 2.72 -0.47 -1.24; N 1.47 1.50 -2.36; N -1.10 2.95 0.70; N -0.79 -0.94 -3.11; N -2.94 0.94 1.47; N 0.30 -3.38 -0.49; N -1.30 2.32 -2.22"}, "host_atoms_displaced_over_1_Å_at_the_start": {"N": 2}, "rise_in_the_cell's_pressure_on_insertion_GPa": 1.3, "estimated_change_at_a_relaxed_volume_eV": {"solution_energy": -0.03, "barrier": -0.13}, "at_the_top": {"neighbours": {"N": {"count": 1, "shortest_Å": 2.23, "mean_Å": 2.23}, "Ta": {"count": 5, "shortest_Å": 2.38, "mean_Å": 2.65}}, "charge_e": -0.4, "volume_Å³": 18.1, "moment_μB": 0.0}, "moving_most_across_the_top": "the guest", "at_the_end": {"neighbours": {"N": {"count": 1, "shortest_Å": 2.01, "mean_Å": 2.01}, "Ta": {"count": 6, "shortest_Å": 2.39, "mean_Å": 2.67}}, "charge_e": -0.38, "volume_Å³": 17.8, "moment_μB": 0.0}, "jump_Å": 2.74, "neighbours_left_behind": 4, "other_atoms_that_moved_over_1_Å": ["N 1.7"], "band": [[0.0, 0.0], [0.0, 0.1], [0.1, 0.24], [0.1, 0.61], [0.2, 0.08], [0.2, -0.04], [0.4, 0.57], [1.0, 2.76], [1.9, 4.32], [2.8, 3.77], [2.7, 3.8]], "band's_warnings": ["neb_end_point"], "other_bands'_tops_eV": ["2.70 (to no well)", "5.30 (unfinished)"], "proposed_paths_that_gave_no_band": 2, "moved_with_spin": false, "rise_in_the_cell's_pressure_from_start_to_top_GPa": 1.69}}, {"cell": 3, "doubts": ["Some of these results are doubtful; see the notes after them."], "solution_energy_eV": {"r²SCAN": 1.23, "PBEsol": 0.85, "RPBE": 1.25}, "barrier_eV": {"r²SCAN": 1.38, "PBEsol": 0.98, "RPBE": 1.27}, "top_over_the_element_eV": {"r²SCAN": 2.61, "PBEsol": 1.83, "RPBE": 2.52}, "end_over_start_eV": {"r²SCAN": 1.33, "PBEsol": 0.9, "RPBE": 1.24}, "log10_of_the_hop's_rate_per_s": {"100 °C": {"r²SCAN": -5.8, "PBEsol": -0.4, "RPBE": -4.2, "spread": 5.4}, "400 °C": {"r²SCAN": 2.8, "PBEsol": 5.8, "RPBE": 3.6, "spread": 3.0}}, "in_r²SCAN": {"start's_distance_from_the_void_Å": 1.0, "at_the_start": {"neighbours": {"N": {"count": 1, "shortest_Å": 1.96, "mean_Å": 1.96}, "Ta": {"count": 7, "shortest_Å": 2.54, "mean_Å": 2.89}}, "charge_e": -0.32, "volume_Å³": 18.8, "moment_μB": 0.0}, "host_atoms_displaced_over_1_Å_at_the_start": {"N": 2}, "rise_in_the_cell's_pressure_on_insertion_GPa": 2.49, "estimated_change_at_a_relaxed_volume_eV": {"solution_energy": -0.11, "barrier": 0.08}, "at_the_top": {"neighbours": {"N": {"count": 1, "shortest_Å": 2.36, "mean_Å": 2.36}, "Ta": {"count": 7, "shortest_Å": 2.62, "mean_Å": 2.75}}, "charge_e": -0.54, "volume_Å³": 18.2, "moment_μB": 0.0}, "moving_most_across_the_top": "Ta, 6.9 Å from the guest", "at_the_end": {"neighbours": {"Ta": {"count": 7, "shortest_Å": 2.62, "mean_Å": 2.76}}, "charge_e": -0.53, "volume_Å³": 18.3, "moment_μB": 0.0}, "jump_Å": 2.5, "neighbours_left_behind": 5, "other_atoms_that_moved_over_1_Å": ["N 1.4", "N 1.0"], "band": [[0.0, 0.0], [0.3, 0.42], [0.4, 0.53], [0.9, 0.41], [0.8, 0.89], [1.7, 0.71], [1.6, 0.6], [1.2, 1.16], [2.3, 1.38], [2.5], [2.5, 1.46]], "other_bands'_tops_eV": ["2.57 (unfinished)", "2.60 (unfinished)", "2.63 (unfinished)", "2.63 (unfinished)", "2.75 (unfinished)", "2.60 (unfinished)"], "proposed_paths_that_gave_no_band": 1, "moved_with_spin": false, "rise_in_the_cell's_pressure_from_start_to_top_GPa": -1.19}, "notes_on_the_results": {"doubts": ["The end lies under 0.05 eV below the top, on the band or in the single points, so the guest may fall straight back."]}}, {"cell": 3, "solution_energy_eV": {"r²SCAN": 1.58, "PBEsol": 1.09, "RPBE": 1.65}, "barrier_eV": {"r²SCAN": 2.68, "PBEsol": 2.51, "RPBE": 2.5}, "top_over_the_element_eV": {"r²SCAN": 4.25, "PBEsol": 3.6, "RPBE": 4.15}, "end_over_start_eV": {"r²SCAN": 2.49, "PBEsol": 2.33, "RPBE": 2.22}, "log10_of_the_hop's_rate_per_s": {"100 °C": {"r²SCAN": -23.3, "PBEsol": -21.0, "RPBE": -20.9, "spread": 2.4}, "400 °C": {"r²SCAN": -6.9, "PBEsol": -5.7, "RPBE": -5.6, "spread": 1.3}}, "in_r²SCAN": {"start's_distance_from_the_void_Å": 1.7, "at_the_start": {"neighbours": {"N": {"count": 2, "shortest_Å": 1.89, "mean_Å": 1.9}, "Ta": {"count": 5, "shortest_Å": 2.66, "mean_Å": 3.05}}, "charge_e": 0.74, "volume_Å³": 15.4, "moment_μB": 0.0}, "host_atoms_displaced_over_1_Å_at_the_start": {"Ta": 1}, "rise_in_the_cell's_pressure_on_insertion_GPa": 0.8, "estimated_change_at_a_relaxed_volume_eV": {"solution_energy": -0.01, "barrier": -0.04}, "at_the_top": {"neighbours": {"N": {"count": 3, "shortest_Å": 1.79, "mean_Å": 1.83}, "Ta": {"count": 5, "shortest_Å": 2.55, "mean_Å": 2.85}}, "charge_e": 1.39, "volume_Å³": 11.1, "moment_μB": 0.0}, "moving_most_across_the_top": "the guest", "at_the_end": {"neighbours": {"N": {"count": 3, "shortest_Å": 1.82, "mean_Å": 1.85}, "Ta": {"count": 5, "shortest_Å": 2.53, "mean_Å": 2.9}}, "charge_e": 1.29, "volume_Å³": 11.4, "moment_μB": 0.0}, "jump_Å": 1.99, "neighbours_left_behind": 3, "other_atoms_that_moved_over_1_Å": [], "band": [[0.0, 0.0], [0.3, 0.44], [0.9, 0.7], [1.4, 1.74], [1.9, 2.76], [2.0, 2.67], [2.0, 2.56]], "other_bands'_tops_eV": ["3.39", "3.25 (unfinished)", "3.40 (unfinished)"], "moved_with_spin": false, "rise_in_the_cell's_pressure_from_start_to_top_GPa": 0.94}}], "run_times": ["a search for paths on the learned potential PET-MAD-S 1.6 (118 atoms): 3,532 s on 16 vCPUs (AMD EPYC).", "r²SCAN relaxations and elastic bands in our DFT code, for a guest in a void, 11 runs (118 atoms): 721 to 14,783 s each on 16 vCPUs (AMD EPYC, AMD EPYC 9755, Intel Xeon).", "searches for saddles and their ends with a learned potential, and not DFT, 10 runs (118 atoms): 34 to 171 s each on one shared H100.", "r²SCAN relaxations and elastic bands in our DFT code, for a guest in a void, 9 runs (118 atoms): 27 to 139 s each on one H100.", "a search for paths on the learned potential PET-MAD-S 1.6, 4 runs (118 atoms): 1,888 to 2,725 s each on 4 vCPUs (AMD EPYC, Intel Xeon).", "searches for lower electronic states, and single points in r²SCAN, PBEsol and RPBE, in our DFT code (118 atoms): 3,646 s on 16 vCPUs (Intel Xeon).", "searches for lower electronic states, and single points in r²SCAN, PBEsol and RPBE, in our DFT code, 8 runs (117 to 118 atoms): 46 to 145 s each on one H100.", "r²SCAN relaxation of an element's crystal in our DFT code (2 atoms): 7 s on 8 vCPUs (AMD EPYC).", "PBEsol relaxation of an element's crystal in our DFT code (2 atoms): 6 s on 8 vCPUs (AMD EPYC).", "RPBE relaxation of an element's crystal in our DFT code (2 atoms): 7 s on 8 vCPUs (AMD EPYC).", "searches for lower electronic states, and single points in r²SCAN, PBEsol and RPBE, in our DFT code (117 atoms): 42 s on one H200."]}